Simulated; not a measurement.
{"formula": "K3PO4", "space_group": "Pnma", "property": "Bader charges", "method": {"name": "r²SCAN, with Bader's analysis of the density", "program": "our DFT code", "known_error": "In our tests on over 100 crystals, our DFT code's and VASP's mean charges of an element differed by 0.01 e in the median, and by about 0.3 e at most, in perchlorates, where our DFT code's match a calculation with all the electrons."}, "notes": ["A Bader charge is not an oxidation state: in a salt it's usually smaller, and in an alloy it also counts how the atoms share the space.", "Our own script averages the atoms' charges, and gives any maximum of the density on a bond between two like atoms of a non-metal or metalloid to those atoms.", "The remaining notes are on the crystal's structure and ground state.", "The gap in r²SCAN is typically 20 to 30% too narrow, by our tests."], "values": {"mean_charges_e": {"K": 0.86, "P": 3.83, "O": -1.6}, "mean_basin_volumes_Å3": {"K": 19.4, "P": 2.9, "O": 17.6}}, "structure": {"cell": {"a": 11.17, "b": 8.066, "c": 5.95}, "sites": [["K", "4c", 0.0686, 0.25, 0.1349], ["K", "8d", 0.1438, 0.0079, 0.6955], ["P", "4c", 0.385, 0.25, 0.7837], ["O", "4c", 0.2675, 0.25, 0.9227], ["O", "4c", 0.4922, 0.25, 0.9506], ["O", "8d", 0.1096, 0.5922, 0.1359]], "relaxed_in": "r²SCAN", "starting_structure": "a calculated one from the Materials Project"}, "ground_state": {"method": "r²SCAN", "program": "our DFT code", "energy_above_hull_meV_per_atom": 0, "magnetic_order": "none"}, "run_times": {"this_property": ["Our DFT code, r²SCAN single point with Bader charges (32 atoms, 80 k-points): 22 s on 16 vCPUs (AMD EPYC)."]}}